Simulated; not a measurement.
{"formula": "CaIr4P3", "space_group": "P4/mmm", "property": "orbital make-up of the electronic states", "method": {"name": "r²SCAN, with Löwdin's projections of the states", "program": "our DFT code", "known_error": "In our tests on 61 crystals, our DFT code and VASP agreed within 0.05 eV on a centre and 1 point on a share nine times in ten, but another choice of orbitals often changes a share by 10 to 60% of itself, and typically moves a centre by 0.1 eV, or by 0.3 for an early metal's d and 0.7 for a metal's p."}, "notes": ["Our DFT code projects the states on free atoms' orbitals, made orthogonal by Löwdin's method, and our own script averages over energy, so counts and shares are approximate.", "A shell's centre is the mean energy of the middle 80% of its filled states, over all its element's atoms, and its marks are the means around their 10% and 90% points. Its count includes its share of the bonds, so a formally empty shell has one too.", "Energies are from the Fermi level, and states are counted down to −12 eV, or −17 for P 3p. A shell may have gaps between its marks, so its centre is a mean and needn't be a level. Weight in a distant band can pull a mark far out, and the centre too.", "Densities of states are of both spins, and are converged to about 5%, except beside narrow peaks and in dips. Those at the Fermi level are averaged over about 0.1 eV, so beside a steep edge they take in its tail.", "The rest of the states lies in shells that aren't named, such as most elements' outer s, or in no orbital, as between the atoms. Most metals' empty p shells aren't projected on, so their neighbours' counts and shares take in part of that weight.", "The empty d shell of Ca is projected on for the shares, and not for the counts.", "The d shell of Ca is wide enough to take in part of the neighbours' states, so its weight at the Fermi level can be too high.", "These states are calculated without spin–orbit coupling, which would split Ir 5d."], "values": {"filled_shells": {"Ir 5d": {"electrons_per_atom": 8.0, "centre_eV": -4.13, "lower_mark_eV": -7.2, "upper_mark_eV": -1.8}, "P 3p": {"electrons_per_atom": 3.5, "centre_eV": -6.56, "lower_mark_eV": -8.7, "upper_mark_eV": -2.6}}, "states_at_the_fermi_level_per_eV_per_atom": 0.21, "mean_states_per_eV_per_atom_in_ranges_from_the_fermi_level": {"−1.5 to 0 eV": 0.25, "−0.3 to 0 eV": 0.22, "0 to 0.3 eV": 0.22, "0 to 1.5 eV": 0.56}, "shares_at_the_fermi_level_percent": {"Ir 5d": 52, "P 3p": 24, "Ca 3d": 10, "the rest": 15}, "states_at_the_fermi_level_per_eV_per_atom_of_its_element": {"Ca 3d": 0.16, "Ir 5d": 0.22, "P 3p": 0.14}}, "structure": {"cell": {"a": 3.986, "c": 7.674}, "sites": [["Ca", "1a", 0, 0, 0], ["Ir", "4i", 0, 0.5, 0.3141], ["P", "1b", 0, 0, 0.5], ["P", "2h", 0.5, 0.5, 0.1574]], "relaxed_in": "r²SCAN", "starting_structure": "a calculated one from the Alexandria database"}, "ground_state": {"method": "r²SCAN", "program": "our DFT code", "energy_above_hull_meV_per_atom": 68, "magnetic_order": "none"}, "notes_on_the_results": {"notes": ["Within 1.5 eV of the Fermi level the density of states, per eV and atom and averaged over about 0.1 eV, is highest (0.85) at +0.80 eV. Within 1.5 eV of the Fermi level it is lowest (0.18) at −0.75 eV."]}, "run_times": {"this_property": ["Our DFT code, r²SCAN single point with density of states, 2 runs (8 atoms, 405 k-points, 2,601-point k-mesh for the density of states): 13 to 15 s each on 16 vCPUs (AMD EPYC).", "Of these, the runs added for the analysis of the shells (methods run: r²SCAN) used 4.0 vCPU-minutes.", "Of these, the runs added for the analysis of the Fermi level (methods run: r²SCAN) used 3.5 vCPU-minutes.", "A calculation may also rest on runs that weren't added for it."]}}